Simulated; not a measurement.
{"formula": "Sr3ZnNb2O9", "space_group": "P-3m1", "property": "surface energy and band edges", "of": {"face": "(1 1 -2 1)", "terminations": ["O (out of NbO2), with SrO at 0.43 Å, NbO (out of NbO2) at 0.91 Å and SrO at 1.30 Å beneath it as cut", "O (out of NbO2), with NbO (out of NbO2) at 0.91 Å and SrO at 1.30 Å beneath it as cut"]}, "method": {"name": "r²SCAN on a slab, with HSE06 for the band edges that are marked so", "program": "dft", "known_error": "In our tests on ten faces, ionisation energies were on average 0.4 eV off in HSE06 and 0.8 in r²SCAN, and up to 1.1 and 1.7 too low (MgO), and seven faces' affinities 0.3 and 0.4 eV off on average, and up to 0.9 and 1.2; the surface energy is untested."}, "notes": ["The cut isn't flat, but goes round some atoms.", "The cut breaks 27.1 Sr–O (2.82 to 2.85 Å), 5.4 Zn–O (2.06 Å) and 4.1 Nb–O (2.06 Å) bonds per nm², for the two new faces together.", "The slab's two sides differ, so its energy and stress are their means, and any pair of numbers is in the order of the terminations.", "The slab is bare and stoichiometric. A learned potential (PET-OMat) chose its cut and starting positions, from which r²SCAN relaxed it, with its middle held. A reconstruction may have been missed.", "The remaining notes are on the crystal's structure and ground state.", "In a wide-gap oxide of Ti, V, Nb, Ta, Mo or W, the gap in r²SCAN is typically 0 to 15% below the measured edge of absorption, by our tests."], "caution": "Some of these results are doubtful; see the notes after them.", "structure": {"cell": {"a": 5.671, "c": 6.971}, "sites": [["Sr", "1a", 0, 0, 0], ["Sr", "2d", "1/3", "2/3", 0.3349], ["Zn", "1b", 0, 0, 0.5], ["Nb", "2d", "1/3", "2/3", 0.8208], ["O", "3e", 0.5, 0, 0], ["O", "6i", 0.1697, 0.8303, 0.6733]], "relaxed_in": "r²SCAN", "starting_structure": "a calculated one from the Materials Project", "slab": {"atoms": 90, "thickness_A": 15.8, "surface_cell": {"a": 8.99, "b": 8.99, "gamma": 66.3}}}, "values": {"mean_surface_energy_J_per_m2": 1.01, "ionisation_energy_eV": [5.39, 6.31], "electron_affinity_eV": [2.13, 3.05], "ionisation_energy_hse06_eV": [6.19, 7.1], "electron_affinity_hse06_eV": [1.84, 2.75], "mean_tensile_surface_stress_averaged_over_directions_N_per_m": 1.1, "outer_atoms_move_out_from_slab_middle_A": [{"O": -0.4}, {"O": 0.1}]}, "ground_state": {"method": "r²SCAN", "program": "dft", "energy_above_hull_meV_per_atom": 0, "magnetic_order": "none"}, "notes_on_the_results": {"notes": ["Relaxing moves O atoms by up to 1.4 Å, so the values are of a face that has rearranged, and may no longer end as it was cut.", "The surface energy isn't converged with thickness: a thinner slab gives 1.09 J/m².", "The surface stress isn't converged with thickness: a thinner slab gives 1.5 N/m."]}, "run_times": {"this_property": ["The learned potential PET-OMat, first guess at the structure, which DFT may not use (15 atoms): 10 s on 4 vCPUs (Intel Xeon).", "The learned potential PET-OMat, screening and relaxations of candidate slabs, 4 runs (at most 128 atoms): from 2.1 min (1 face) to 14 min (13 faces) on 16 vCPUs, summing to 24 min.", "r²SCAN single point, 19 runs (cell with vacuum): from 20 s (60 atoms, 4 k-points) to 3.5 min (150 atoms, 8 k-points) on 16 vCPUs, summing to 23 min.", "r²SCAN single point, 3 runs: from 37 s (15 atoms, 90 k-points) to 52 s (30 atoms, 36 k-points) on 4 vCPUs (Intel Xeon), summing to 2.2 min.", "r²SCAN relaxation in a fixed cell, 10 runs (cell with vacuum): from 41 s (45 atoms, 9 k-points, 6 steps) to 4.9 min (150 atoms, 3 k-points, 12 steps) on 16 vCPUs, summing to 18 min.", "r²SCAN single point with band energies, 5 runs (cell with vacuum): from 3.4 min (75 atoms, 16 k-points, bands at 26 k-points) to 15 min (150 atoms, 6 k-points, bands at 17 k-points) on 16 vCPUs, summing to 30 min.", "r²SCAN single point with band energies (15 atoms, 36 k-points, bands at 1 k-point): 8 s on 4 vCPUs (Intel Xeon).", "HSE06 single point with band energies (15 atoms, 36 k-points, bands at 4 k-points): 25 s on 16 vCPUs (Intel Xeon).", "HSE06 single point, 5 runs (cell with vacuum): from 1.9 min (45 atoms, 9 k-points) to 5.9 min (90 atoms, 4 k-points) on 16 vCPUs (Intel Xeon), summing to 19 min.", "r²SCAN single point (15 atoms, 96 k-points): 22 s on 4 vCPUs (Intel Xeon Platinum 8259CL).", "Together these used 31 vCPU-hours.", "These runs were for 5 cuts of its faces together."]}}